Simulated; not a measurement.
{"formula": "SrCd2", "space_group": "Imma", "property": "surface energy and work function", "of": {"face": "(1 1 0)", "termination": "Cd, with Sr at 0.82 Å beneath it as cut"}, "method": {"name": "r²SCAN on a slab", "program": "dft", "known_error": "In our r²SCAN tests, work functions were 0.2 eV too low on average and up to 0.7 (37 faces of 16 crystals), and five elements' mean surface energies within 21% of measurement; compounds' are untested."}, "notes": ["The surface stress is rough: in our test on one face of a metal, it went from 0.8 to 1.9 N/m with the mesh and the thickness.", "The cut breaks 24.7 Sr–Cd (3.48 to 3.70 Å), 7.4 Cd–Cd (2.93 Å) and 4.9 Sr–Sr (4.14 to 4.25 Å) bonds per nm², for the two new faces together.", "The slab is bare and stoichiometric. A learned potential (PET-OMat) chose its cut and starting positions, from which r²SCAN relaxed it. A reconstruction may have been missed, and no other thickness was tried."], "structure": {"cell": {"a": 5.084, "b": 8.113, "c": 8.447}, "sites": [["Sr", "4e", 0, 0.25, 0.0482], ["Cd", "8h", 0, 0.0585, 0.6643]], "relaxed_in": "r²SCAN", "starting_structure": "a measured one from the Crystallography Open Database", "slab": {"atoms": 24, "thickness_A": 17.2, "surface_cell": {"a": 6.38, "b": 6.38, "gamma": 82.8}}}, "values": {"surface_energy_J_per_m2": 0.75, "work_function_eV": 3.1, "tensile_surface_stress_averaged_over_directions_N_per_m": 0.5, "outer_atoms_move_out_from_slab_middle_A": {"Cd": -0.25}}, "ground_state": {"method": "r²SCAN", "program": "dft", "energy_above_hull_meV_per_atom": 0, "magnetic_order": "none"}, "run_times": {"this_property": ["The learned potential PET-OMat, first guess at the structure, which DFT may not use (6 atoms): 8 s on 4 vCPUs (AMD EPYC).", "The learned potential PET-OMat, screening and relaxations of candidate slabs, 3 runs (at most 112 atoms): from 33 s (1 face) to 2.0 min (12 faces) on 16 vCPUs (AMD EPYC), summing to 3.4 min.", "r²SCAN relaxation in a fixed cell, 3 runs (cell with vacuum, 4 steps): from 31 s (18 atoms, 64 k-points) to 56 s (24 atoms, 36 k-points) on 16 vCPUs (AMD EPYC), summing to 2.1 min.", "r²SCAN single point, 6 runs: from 16 s (6 atoms, 1,215 k-points) to 54 s (24 atoms, 81 k-points, cell with vacuum) on 16 vCPUs (AMD EPYC), summing to 3.2 min.", "Together these used 2.3 vCPU-hours.", "These runs were for 3 cuts of its faces together."]}}